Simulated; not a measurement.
{"formula": "Ti4RuAg", "space_group": "P4/mmm", "property": "electric field gradients and quadrupole couplings", "method": {"name": "r²SCAN", "program": "dft", "known_error": "In our tests on 74 crystals, 83 quadrupole couplings of various elements lay typically 10% from the measured ones, and within 25% four times in five, though small ones can be far off."}, "notes": ["The gradients are for atoms at rest. Vzz is the tensor's principal value of largest size. A coupling is the size of eQVzz/h, for the isotope's tabulated quadrupole moment Q (Stone, IAEA, INDC(NDS)-0833, 2021). A site's number counts its element's sites in the structure's order."], "caution": "Some of these results are doubtful; see the notes after them.", "values": {"sites": {"Ti1": {"Vzz_1e21_V_per_m2": 1.2, "asymmetry": 0.0, "Vzz_axis": "along c", "isotope": "49Ti", "quadrupole_coupling_size_MHz": 7.18, "highest_NQR_line_MHz": 1.54}, "Ti2": {"Vzz_1e21_V_per_m2": 0.33, "asymmetry": 0.0, "Vzz_axis": "along c", "isotope": "49Ti", "quadrupole_coupling_size_MHz": 1.98, "highest_NQR_line_MHz": 0.424}, "Ru": {"Vzz_1e21_V_per_m2": 2.19, "asymmetry": 0.0, "isotope": "101Ru", "quadrupole_coupling_size_MHz": 24.4, "highest_NQR_line_MHz": 7.32}, "Ag": {"Vzz_1e21_V_per_m2": -5.94, "asymmetry": 0.0}}}, "structure": {"cell": {"a": 3.026, "c": 10.619}, "sites": [["Ti", "2g", 0, 0, 0.316], ["Ti", "2h", 0.5, 0.5, 0.1449], ["Ru", "1a", 0, 0, 0], ["Ag", "1d", 0.5, 0.5, 0.5]], "relaxed_in": "r²SCAN", "starting_structure": "a calculated one, made by putting other elements into a structure from the Materials Project or the Crystallography Open Database and relaxing it with the learned potential PET-OMat"}, "ground_state": {"method": "r²SCAN", "program": "dft", "energy_above_hull_meV_per_atom": 15, "magnetic_order": "none"}, "notes_on_the_results": {"notes": ["At Ti2, a coarser mesh of k-points changes the gradient by 10%.", "At Ru and Ag, a coarser mesh of k-points may change the gradient by up to a quarter, or by 0.04 × 10²¹ V/m² where it is small."]}, "run_times": {"this_property": ["r²SCAN single point with electric field gradients (6 atoms, 3,920 k-points): 12 s on 16 vCPUs (AMD EPYC).", "r²SCAN single point with electric field gradients (6 atoms, 1,800 k-points): 16 s on 4 vCPUs (AMD EPYC).", "Together these used 4.3 vCPU-minutes."]}}